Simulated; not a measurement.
{"formula": "K2U3O8(TeO3)2", "space_group": "P-1", "property": "refractive index and optical absorption", "method": {"name": "r²SCAN by independent particles, moved to HSE06's gap, without excitons, local fields, phonons or spin–orbit coupling", "program": "dft", "known_error": "In our tests on 54 crystals with direct gaps over 1.2 eV, it missed the refractive index measured below the gap by 3% on average, while Abbe numbers were about a quarter too high, and absorption near the edge was often only half the measured."}, "notes": ["The onsets share the error of HSE06's gap.", "The remaining notes are on the crystal's structure and ground state.", "Where empty 5f levels set the gap, that in r²SCAN can be far narrower than a hybrid functional's, and we haven't tested it against measurement.", "With spin–orbit coupling a gap in r²SCAN is usually too narrow, so it needn't be nearer the real one than the gap without."], "caution": "Some of these results are doubtful; see the notes after them.", "structure": {"cell": {"a": 6.918, "b": 7.005, "c": 7.995, "alpha": 101.92, "beta": 104.01, "gamma": 99.18}, "sites": [["K", "2i", 0.3973, 0.704, 0.8398], ["U", "1a", 0, 0, 0], ["U", "2i", 0.1673, 0.6015, 0.2377], ["Te", "2i", 0.3168, 0.1616, 0.4863], ["O", "2i", 0.0095, 0.681, 0.9758], ["O", "2i", 0.0513, 0.3971, 0.675], ["O", "2i", 0.1908, 0.9606, 0.2715], ["O", "2i", 0.2344, 0.0354, 0.933], ["O", "2i", 0.2637, 0.3575, 0.3646], ["O", "2i", 0.397, 0.6105, 0.1611], ["O", "2i", 0.4093, 0.8082, 0.5184]], "relaxed_in": "r²SCAN", "starting_structure": "a measured one from the Crystallography Open Database"}, "values": {"refractive_index_at_long_wavelengths": 1.9, "electronic_permittivity": 3.61, "refractive_index_at_589_nm": 1.95, "refractive_index_at_589_nm_by_polarisation": {"at 10° from c": 1.87, "at 47° from a": 1.96, "at 35° from b": 2.0}, "birefringence_at_long_wavelengths": 0.115, "birefringence_at_589_nm": 0.126, "abbe_number": 26, "onset_of_direct_absorption_at_1_per_μm_eV": 4.12, "onset_above_band_gap_eV": 0.25, "onset_of_direct_absorption_at_10_per_μm_eV": 4.46, "direct_absorption_at_589_nm_per_μm": 0, "efficiency_of_an_ideal_solar_cell_0.5_μm_thick_by_direct_absorption_percent": 0.0}, "ground_state": {"method": "r²SCAN", "program": "dft", "energy_above_hull_meV_per_atom": 0, "magnetic_order": "none"}, "notes_on_the_results": {"notes": ["Every transition is moved up by 1.71 eV, which makes the least direct gap 3.96 eV, as in HSE06. The band gap in HSE06 is 3.87 eV, and without phonons nothing is absorbed between the two.", "The transition across r²SCAN's least direct gap, at Γ, is forbidden or nearly so: its Kane energy 2|p|²/m is under 0.01 eV. No transition at that point up to 3.0 eV higher has a mean Kane energy of 1 eV.", "Some polarisation reaches 1 per μm at 4.07 eV, and at 4.74 eV all of them do, a spread of 0.67 eV. The first polarisation lies at 9° from b and the last at 23° from a, 88° apart.", "Up to 11 eV, the mean ε₂, smoothed, has peaks of 2.5 at 4.9 eV, 3.0 at 7.6 eV and 3.3 at 9.1 eV.", "Local fields, which are strong in a molecule or a molecular ion, would lower the index most along its bonds, and can halve the birefringence. With an empty 5f shell, the real absorption can begin far under HSE06's gap. UO₃'s begins about 1 eV under it (Wei et al., Chem. Sci. 16, 6744, 2025), and uranyl salts absorb from 2.5 eV (Skrodzki et al., Sci. Rep. 8, 11629, 2018), though our HSE06 gives UO₂F₂ a gap of 5.0 eV. If p, d or f levels of uranium and Te form a band edge, spin–orbit coupling mixes them, which can brighten a weak or forbidden transition, though not one that parity forbids, and can shrink the spread between polarisations. r²SCAN misplaces the f levels of uranium, so the transitions from or to them are unreliable.", "Spin–orbit coupling, which is left out, narrows the least direct gap by 0.33 eV, and may move the onsets by as much.", "A uranyl group also absorbs light from about 2.5 eV (Skrodzki et al., 2018, Sci. Rep. 8, 11629), by an excitation within the group, which a band gap leaves out."]}, "run_times": {"this_property": ["HSE06 single point with band energies (21 atoms, 36 k-points, bands at 6 k-points): 6.2 min on 16 vCPUs (AMD EPYC).", "r²SCAN single point with independent-particle optics, 2 runs (21 atoms, 48 k-points): 21 s (1 k-point for the optics, 68 empty bands) and 5.7 min (109 empty bands) on 16 vCPUs (AMD EPYC).", "Together these used 3.3 vCPU-hours."]}}